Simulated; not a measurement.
{"formula": "KUO3I", "space_group": "P2_1/m", "property": "lattice thermal conductivity", "of": {"temperature_K": 300}, "method": {"name": "the phonons' Boltzmann equation with three-phonon, four-phonon and isotope scattering, and wave-like tunnelling between branches, on forces from r²SCAN", "program": "The DFT code, phono3py 4.13 and FourPhonon 1.3, with our own scripts for the force constants", "known_error": "In our tests near 300 K, some in PBEsol, crystals that were too anharmonic for this method or had imaginary modes came out at 0.3 to 4 times the measured value."}, "notes": ["The crystal is taken as perfectly ordered, and any mixing of its elements on one kind of site, as in a solid solution, would usually lower the conductivity, and greatly if their masses differ widely.", "Wavevectors q are in the reciprocal axes of the conventional cell.", "The vibrations are calculated without spin–orbit coupling, which can shift them with such heavy atoms.", "The remaining notes are on the crystal's structure and ground state.", "Where empty 5f levels set the gap, that in r²SCAN can be far narrower than a hybrid functional's, and we haven't tested it against measurement.", "With spin–orbit coupling a gap in r²SCAN is usually too narrow, so it needn't be nearer the real one than the gap without."], "caution": "Some of these results are doubtful; see the notes after them.", "values": {"conductivity_W_per_m_K": null}, "structure": {"cell": {"a": 7.02, "b": 4.2, "c": 9.472, "beta": 99.76}, "sites": [["K", "2e", 0.1164, 0.25, 0.2043], ["U", "2e", 0.4056, 0.25, 0.844], ["O", "2e", 0.1608, 0.25, 0.8881], ["O", "2e", 0.5408, 0.25, 0.0789], ["O", "2e", 0.6438, 0.25, 0.7929], ["I", "2e", 0.741, 0.25, 0.4172]], "relaxed_in": "r²SCAN", "starting_structure": "a calculated one, made by putting other elements into a structure from the Materials Project or the Crystallography Open Database and relaxing it with the learned potential PET-OMat"}, "ground_state": {"method": "r²SCAN", "program": "dft", "energy_above_hull_meV_per_atom": 0, "magnetic_order": "none"}, "notes_on_the_results": {"notes": ["The conductivity isn't settled, since at 300 K the calculated widths of its phonons are on average 13.2% of their frequencies, and we trust this perturbation theory only up to 8%. Without four-phonon scattering, whose calculated rates are unsure once they are so high, the mean width would be 7.6%. The fitted force constants give no imaginary phonon.", "The solution itself came to 0.59 W/(m K), as a mean over directions. That and the figures below may be far off, and count as no values. In our tests, crystals that were too anharmonic mostly came out at 0.4 to 0.9 times their measured conductivities, but CuI at 4 times. The force constants were fitted to the forces in 118 randomly displaced supercells, with Born charges found by perturbation theory with r²SCAN.", "By direction, the solution came to 0.35 W/(m K) along a, 1.20 along b and 0.23 along c, and its principal values are 0.22, 0.35 and 1.20. The lowest lies 2° from the normal to a and b.", "The heat capacity is 1.54 MJ/(m³ K). In displacements as large as classical thermal motion's, the cubic forces are 16% of the harmonic ones. The strongest bonds set that figure, which says little of a loosely held atom. Over all the modes, most of which carry little heat, the phonons' widths are on average 13.2% of their frequencies, and would be 7.6% without four-phonon scattering. Four-phonon collisions make 28% of the scattering of those that carry the heat.", "Half of the heat is carried by phonons below 166 cm⁻¹, and nine tenths below 549, in a spectrum that reaches 889 and whose widest gap runs from 580 to 750. Half is carried by free paths of over 1.5 nm, in modes that hold 4.7% of the heat capacity. Half is carried by phonons that are faster than 2.0 km/s, and half by those that live longer than 0.57 ps. These medians follow whichever modes still carry the heat, so more scattering can raise them. Those figures are of the mean over directions. In the worst one, half of the heat is carried by modes that hold 0.32% of the heat capacity, and the carriers' velocities have a median component that way of 1.1 km/s, and their lifetimes a median of 1.1 ps. In the best, those are 3.7%, 2.1 km/s and 0.49 ps.", "By frequency, in steps of 100 cm⁻¹ from zero, the shares of the heat are 43, 8, 8, 9, 15, 9, 0, 1 and 6%. By branch, counted from the lowest at each wavevector, the first 6 carry 5, 8, 7, 10, 3 and 2%, and the other 30 together 65%.", "These are the 8 modes with the largest shares of the heat on this mesh of 819 wavevectors, each with its number of equivalent wavevectors, its frequency, speed and lifetime, and their joint share: branch 4 at q = (0, 1/13, 0), ×2, 25 cm⁻¹, 4.0 km/s, 13 ps, 3.8%; branch 4 at q = (0, 1/13, 3/7), ×4, 30 cm⁻¹, 3.2 km/s, 7.2 ps, 1.5%; branch 2 at q = (1/9, 0, 0), ×2, 10 cm⁻¹, 1.9 km/s, 19 ps, 1.1%; branch 2 at q = (1/9, 1/13, 0), ×4, 15 cm⁻¹, 1.8 km/s, 11 ps, 1.0%; branch 4 at q = (1/9, 1/13, 0), ×4, 29 cm⁻¹, 3.3 km/s, 2.3 ps, 0.7%; branch 2 at q = (1/9, 0, −1/7), ×2, 10 cm⁻¹, 1.6 km/s, 20 ps, 0.7%; branch 2 at q = (0, 0, 1/7), ×2, 7 cm⁻¹, 1.3 km/s, 26 ps, 0.7%; branch 2 at q = (0, 1/13, 0), ×2, 12 cm⁻¹, 1.9 km/s, 9.6 ps, 0.6%. The modes nearest Γ also stand for the longer waves that the mesh misses, so their shares, and those of the lowest frequencies, depend on the mesh. The four-phonon rates are sampled at random, so the lifetime and share of a mode that is scattered mostly that way can be far off.", "It would be 48% higher without four-phonon scattering, the same with one isotope of each element, and 3% lower by relaxation times, which treat every collision as resisting the flow. Tunnelling between modes gives 28% of it, or 0.16 W/(m K), which is left out of the shares of the heat above. Our own correction for the longest sound waves, which phono3py's mesh samples poorly, gives 4% of the conductivity. In grains of 100 nm, whose walls scatter every phonon, it is 0.57 W/(m K), or 97% as much. That includes 0.17 W/(m K) of tunnelling, which was calculated again with the walls' scattering added to the modes' widths. Of the heat in those grains, tunnelling aside, half is carried below 201 cm⁻¹ and nine tenths below 552, and the lowest three branches carry 18%. With tunnelling, the conductivity within such a grain is 0.33 W/(m K) along a, 1.16 along b and 0.22 along c. Tunnelling isn't calculated again for the mean values without four-phonon scattering and with one isotope of each element, but is held at 0.16 W/(m K).", "By the fitted force constants, the lowest optical mode at Γ is 23 cm⁻¹, with 42% of its kinetic energy on K, 37% on I and 13% on U; and the lowest mode of the waves that double the cell, at q = (1/2, 0, 0), is 16 cm⁻¹, moving the atoms mostly along c, with 57% of its kinetic energy on U, 31% on I and 11% on O. Under 40 cm⁻¹ the fit can be off by tens of cm⁻¹, and can hide a weak instability. A mode can be low because its atoms are heavy, so these shares needn't show which atom is held most loosely.", "At 300 K its phonons are strongly damped. Heat then also shifts their frequencies, which is left out, and can change the value by a third or more.", "A separate calculation of its harmonic spectrum, by frozen waves, found no imaginary mode at its own wavevectors."]}, "run_times": {"this_property": ["Drawing of randomly displaced supercells: 1 s on 4 vCPUs (AMD EPYC).", "r²SCAN single point, 98 runs: from 8 s (48 atoms, 6 k-points) to 88 s (36 atoms, 3×3×3 k-mesh) on 16 vCPUs, summing to 30 min.", "r²SCAN single point, 24 runs (36 atoms): from 14 s (2×2×2 k-mesh) to 19 s (8 k-points) on 4 vCPUs (AMD EPYC), summing to 6.9 min.", "r²SCAN DFPT permittivity and Born charges with their ground state (12 atoms, 80 k-points, 96-point k-mesh for the field's response in a reduced basis, 384-point k-mesh for the sum of the electric susceptibility): 5.8 min on 16 vCPUs (Intel Xeon).", "phono3py and FourPhonon, phonon Boltzmann transport with three-phonon scattering and randomly sampled four-phonon processes, after a fit of force constants to given forces (12 atoms, 819 three-phonon q-points): 4.8 min on 16 vCPUs (Intel Xeon).", "Together these used 11 vCPU-hours."]}}